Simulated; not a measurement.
{"formula": "BiCuMo2O8", "space_group": "P1", "property": "refractive index and optical absorption", "method": {"name": "r²SCAN by independent particles, moved to HSE06's gap, without excitons, local fields, phonons or spin–orbit coupling", "program": "dft", "known_error": "In our tests on 54 crystals with direct gaps over 1.2 eV, it missed the refractive index measured below the gap by 3% on average, while Abbe numbers were about a quarter too high, and absorption near the edge was often only half the measured."}, "notes": ["If p, d or f levels of Bi form a band edge, spin–orbit coupling mixes them, which can brighten a weak or forbidden transition, though not one that parity forbids.", "The onsets share the error of HSE06's gap. In our tests on nine compounds of Cu with an early transition metal, HSE06 was usually too wide, by 0.3 eV on average, and in two such oxides of Ag it was within 0.25.", "Coordinates of k are in the reciprocal axes of the conventional cell.", "The remaining notes are on the crystal's structure and ground state.", "r²SCAN binds monovalent Cu in oxides too weakly against divalent Cu and the metal, by about 0.1 eV for each Cu atom in our test against measurement. So it makes Cu₂O unstable against CuO and Cu, though the real one is stable.", "r²SCAN puts Cu's and Ag's filled d levels too high, so such a compound's gap is typically 0.8 to 1.5 eV too narrow, and can close."], "caution": "Some of these results are doubtful; see the notes after them.", "structure": {"cell": {"a": 4.985, "b": 6.056, "c": 6.143, "alpha": 110.06, "beta": 92.56, "gamma": 112.6}, "sites": [["Bi", "1a", 0, 0, 0], ["Cu", "1a", 0.4731, 0.9831, 0.4766], ["Mo", "1a", 0.2372, 0.4673, 0.6696], ["Mo", "1a", 0.7626, 0.5329, 0.3332], ["O", "1a", -0.0066, 0.2525, 0.7798], ["O", "1a", 0.0201, 0.753, 0.2311], ["O", "1a", 0.0374, 0.6939, 0.6668], ["O", "1a", 0.4496, 0.2918, 0.5222], ["O", "1a", 0.4982, 0.7246, 0.9261], ["O", "1a", 0.5091, 0.2792, 0.0737], ["O", "1a", 0.5495, 0.7091, 0.4764], ["O", "1a", 0.961, 0.3069, 0.3402]], "relaxed_in": "r²SCAN", "starting_structure": "a calculated one from the Alexandria database"}, "values": {"refractive_index_at_long_wavelengths": 2.63, "electronic_permittivity": 6.93, "refractive_index_at_589_nm": 3.36, "refractive_index_at_589_nm_by_polarisation": {"at 12° from c": 2.59, "at 13° from a": 3.57, "at 32° from b": 3.8}, "birefringence_at_long_wavelengths": 0.531, "birefringence_at_589_nm": 1.21, "abbe_number": null, "onset_of_direct_absorption_at_1_per_μm_eV": 2.05, "onset_above_band_gap_eV": 0.25, "onset_of_direct_absorption_at_10_per_μm_eV": 2.19, "direct_absorption_at_589_nm_per_μm": 4.1, "efficiency_of_an_ideal_solar_cell_0.5_μm_thick_by_direct_absorption_percent": 18.9}, "ground_state": {"method": "r²SCAN", "program": "dft", "energy_above_hull_meV_per_atom": 14, "magnetic_order": "none"}, "notes_on_the_results": {"notes": ["Every transition is moved up by 0.85 eV, which makes the least direct gap 1.99 eV, as in HSE06. The band gap in HSE06 is 1.80 eV, and without phonons nothing is absorbed between the two.", "The transition across r²SCAN's least direct gap, at a point near k = (−0.29, 0.5, 0.14), is weak: its Kane energy 2|p|²/m is 0.01 eV, as a mean over polarisations. No transition at that point up to 3.0 eV higher has a mean Kane energy of 1 eV.", "The polarisations' onsets lie close together: their spread, from where one reaches 1 per μm to where all do, is 0.07 eV.", "Up to 9 eV, the mean ε₂, smoothed, has peaks of 7.5 at 2.8 eV, 4.1 at 4.3 eV, 7.2 at 5.3 eV and 5.5 at 8.8 eV.", "Light of 589 nm lies above the direct gap, so the index there is the real part of a complex one, which we haven't tested and which can change fast with the wavelength. The mean index rises by 0.3398 from 656 to 486 nm, for an Abbe number of 7.0, which doesn't count, since the crystal absorbs at or near those wavelengths.", "Sunlight (AM1.5G) offers 19.6 mA/cm² above the band gap of 1.80 eV, of which a film 500 nm thick on a mirror, with no reflection at its front, absorbs 13.7 by direct transitions. With only the radiative loss of a perfect absorber with that gap, a film's efficiency would be 18.9%.", "Spin–orbit coupling, which is left out, narrows the least direct gap by 0.32 eV, and may move the onsets by as much. The absorption at 589 nm could then be much stronger. A solar cell's efficiency could be far from this one."]}, "run_times": {"this_property": ["HSE06 single point with band energies (12 atoms, 120 k-points, bands at 10 k-points): 54 s on 16 vCPUs (AMD EPYC).", "r²SCAN single point with independent-particle optics, 2 runs (12 atoms, 210 k-points): 25 s (1 k-point for the optics, 26 empty bands) and 2.7 min (45 empty bands) on 16 vCPUs (AMD EPYC).", "Together these used 64 vCPU-minutes."]}}